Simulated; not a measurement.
{"formula": "CeEuAu2", "space_group": "P2_1/m", "property": "plasma frequency and Fermi velocity", "method": {"name": "r²SCAN", "program": "The DFT code and BoltzTraP2 26.3.1", "known_error": "In our tests on 28 metals, its plasma frequencies missed the measured ones by 13% in the median and were mostly too high, most of all in the magnets Fe and FeSn, at 1.7 and 2.6 times the measured."}, "notes": ["BoltzTraP2 interpolated the bands from 1940 irreducible k-points. The sums over the Fermi surface are at 300 K, without spin–orbit coupling. The plasma frequency is Drude's, unscreened. All electrons are taken to have one mean free path λ, which isn't calculated. Correlations that make electrons heavier are left out.", "These are the figures of the magnetic order that is given, and can change much with that order.", "Where Ce's 4f states lie at the Fermi level, their correlation can make the real velocity and plasma frequency far lower.", "The remaining notes are on the crystal's structure and ground state.", "r²SCAN leaves the 4f electron of trivalent Ce at the Fermi level, which can make an insulator a metal. A partly filled 4f shell has several states in r²SCAN, and a calculation can end in one that is up to 0.1 eV per atom above the lowest. r²SCAN puts Eu's filled 4f levels too high, which narrows the gap of a compound of divalent Eu or closes it, and its volume can be 5% too small.", "r²SCAN can give a metal moments that are too large, or that the real one lacks, and can choose the wrong order."], "caution": "The crystal's structure or ground state is in some doubt; see the notes after the results.", "values": {"plasma_frequency_eV": 2.83, "rms_fermi_velocity_1e5_m_per_s": 3.09, "resistivity_times_mean_free_path_1e-16_ohm_m2": 21.3, "lowest_plasma_frequency_eV": 2.58, "highest_plasma_frequency_eV": 2.99, "resistivity_times_mean_free_path_along_best_axis_1e-16_ohm_m2": 20.0, "resistivity_times_mean_free_path_along_worst_axis_1e-16_ohm_m2": 24.2, "spin_polarisation_of_current_percent": -27}, "structure": {"cell": {"a": 5.897, "b": 4.8, "c": 7.592, "beta": 91.86}, "sites": [["Ce", "2e", 0.1451, 0.25, 0.3153], ["Eu", "2e", 0.3549, 0.25, 0.8136], ["Au", "2e", 0.656, 0.25, 0.4649], ["Au", "2e", 0.8561, 0.25, 0.9565]], "relaxed_in": "r²SCAN", "starting_structure": "a calculated one from the Open Quantum Materials Database"}, "ground_state": {"method": "r²SCAN", "program": "dft", "energy_above_hull_meV_per_atom": 8, "magnetic_order": "ferromagnetic"}, "notes_on_the_results": {"notes": ["The plasma frequency is 2.99 eV along b, 2.92 at 8° from [10−1] and 2.58 at 23° from [101], with a root mean square of 2.83.", "The resistivity times λ is 20.0 × 10⁻¹⁶ Ω m² along b, 20.3 at 7° from [10−1] and 24.2 at 21° from [101], with a harmonic mean of 21.3.", "The mean plasma frequency is 1.71 eV for the majority spin and 2.26 eV for the minority spin, which add in squares. In these sums the two spins have 0.57 and 0.29 states per eV and atom, with root-mean-square velocities of 2.29 and 4.23 × 10⁵ m/s. With one relaxation time, the current's spin polarisation is 27%, in favour of the minority spin.", "The remaining notes are on the crystal's structure and ground state.", "A further run with spin–orbit coupling ended with markedly other moments than the ground state's, which may or may not be the coupling's doing."]}, "run_times": {"this_property": ["r²SCAN single point with band energies, 12 runs (8 atoms, 420 k-points, spin-polarised): from 4.5 min (bands at 268 k-points) to 15 min (bands at 388 k-points) on 16 vCPUs (Intel Xeon), summing to 94 min.", "BoltzTraP2, band interpolation and Boltzmann transport, 4 runs (8 atoms): from 8 s (26 bands, 268 irreducible k-points) to 21 s (26 bands, 1,940 irreducible k-points) on 4 vCPUs, summing to 50 s.", "Together these used 25 vCPU-hours."]}}